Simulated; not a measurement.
{"formula": "SrPtIn6", "space_group": "P4/mmm", "property": "phonon-limited electrical resistivity", "method": {"name": "Harmonic phonons and their coupling to the electrons by linear response in r²SCAN, without spin–orbit coupling, and then the Boltzmann equation, whose result our own script scales to the converged plasma energy", "program": "dft", "known_error": "In our tests it gave 0.35 to 1.6 times the measured resistivities of 37 compounds, and typically 0.85 times."}, "notes": ["The mesh of phonons stands for a supercell 13 Å wide. The electrons' smearing of 0.4 eV, with which the phonons were calculated, can hide a weak charge-density wave. For the sums over the Fermi surface, the phonons and their coupling were interpolated onto a much denser mesh.", "The resistivity that is given without an axis is the inverse of the conductivity's mean over directions, the mean free path is a mean too, and the plasma energy a root mean square.", "Spin–orbit coupling is left out, which may matter with Pt.", "In our tests on 20 superconductors, λ in r²SCAN was typically 1.5 times the value inferred from experiment."], "caution": "Some of these results are doubtful; see the notes after them.", "structure": {"cell": {"a": 4.709, "c": 9.338}, "sites": [["Sr", "1a", 0, 0, 0], ["Pt", "1b", 0, 0, 0.5], ["In", "2h", 0.5, 0.5, 0.1478], ["In", "4i", 0, 0.5, 0.3371]], "relaxed_in": "r²SCAN", "starting_structure": "a calculated one from the Open Quantum Materials Database"}, "values": {"resistivity_300K_microohm_cm": 17, "resistivity_by_axis_300K_microohm_cm": {"a": 15, "c": 27}, "resistivity_rise_300K_percent_per_K": 0.34, "resistivity_77K_microohm_cm": 3.7, "resistivity_of_8nm_wire_along_best_of_three_axes_300K_microohm_cm": 32, "current_weighted_mean_free_path_300K_nm": 12, "drude_lifetime_300K_fs": 11, "electronic_thermal_conductivity_by_wiedemann_franz_300K_W_per_m_K": 42, "plasma_energy_eV": 5.1, "plasma_energy_by_axis_eV": {"a": 5.5, "c": 4.2}, "root_mean_square_fermi_speed_1e6_m_per_s": 0.93, "states_of_both_spins_at_fermi_level_per_eV_per_atom": 0.3, "electron_phonon_coupling_lambda": 0.39, "transport_electron_phonon_coupling": 0.37, "phonon_energy_below_which_half_of_the_transport_coupling_lies_meV": 9.3, "phonon_energy_below_which_half_of_the_resistivity_at_77K_lies_meV": 7.4}, "ground_state": {"method": "r²SCAN", "program": "dft", "energy_above_hull_meV_per_atom": 5, "magnetic_order": "none"}, "notes_on_the_results": {"notes": ["In μΩ cm, the resistivity is 1207 times the transport coupling, λ_tr, over the square of the plasma energy in eV, times 0.98 for how fully 300 K excites the phonons, and times 1.00 for the rest: the current favours the states that scatter least, and the bands change within kT of the Fermi level. The rise with temperature and the value at 77 K are by Ziman's formula, which at 77 K lay 10 to 80% above the full Boltzmann equation in our tests.", "The wire is a square one along a, the best of three directions at right angles, whose walls scatter every electron diffusely. Wires in other directions may differ: in our two tests on cubic metals, they gave up to 7% more in NiAl, and about twice as much in ReO₃.", "The mean free path isn't scaled to the converged plasma energy, and its convergence with the mesh for the Fermi surface wasn't checked. With an eighth of the points on the mesh for the Fermi surface, the resistivity comes out 2% lower, and the wire's differs by 1%. The full mesh's density of states is within 3% of the converged one. The phonons' own mesh wasn't refined. At q = (0, 0, 0.5), q = (0.5, 0, 0.5) and q = (0.5, 0.5, 0.5) in the reciprocal axes of the cell that is given, where a distortion would double the primitive cell, the phonons are merely interpolated, so an instability there could be missed."]}, "run_times": {"this_property": ["r²SCAN single point, 2 runs (8 atoms): 9 s (75 k-points) and 24 s (432 k-points) on 4 vCPUs (Intel Xeon).", "r²SCAN relaxation (8 atoms, 192 k-points, 2 steps): 25 s on 4 vCPUs (Intel Xeon).", "r²SCAN DFPT electron–phonon coupling with its ground state, Boltzmann resistivity and Eliashberg equations (8 atoms, 216 k-points, 8-point q-mesh, 1,728-point fine k- and q-mesh): 26 min on 60 vCPUs (Intel Xeon).", "Together these used 26 vCPU-hours."]}}